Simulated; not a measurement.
{"formula": "BaAs2", "space_group": "Pc", "property": "Bader charges", "method": {"name": "r²SCAN+rVV10, with Bader's analysis of the density", "program": "our DFT code", "known_error": "In our tests on over 100 crystals, our DFT code's and VASP's mean charges of an element differed by 0.01 e in the median, and by about 0.3 e at most, in perchlorates, where our DFT code's match a calculation with all the electrons."}, "notes": ["Sites are numbered by element in the order of the structure's list, and are given only where an element's atoms differ by 0.05 e or more.", "A Bader charge is not an oxidation state: in a salt it's usually smaller, and in an alloy it also counts how the atoms share the space.", "Our own script averages the atoms' charges, and gives any maximum of the density on a bond between two like atoms of a non-metal or metalloid to those atoms."], "caution": "The crystal's structure or ground state is in some doubt; see the notes after the results.", "values": {"mean_charges_e": {"Ba": 1.35, "As": -0.67}, "charges_of_unlike_sites_e": {"As1": -0.72, "As2": -0.67, "As3": -0.66, "As4": -0.65, "As5": -0.69, "As6": -0.65}, "mean_basin_volumes_Å3": {"Ba": 27.8, "As": 30.2}}, "structure": {"cell": {"a": 6.58, "b": 12.606, "c": 8.099, "beta": 127.96}, "sites": [["Ba", "2a", 0, 0.0771, 0], ["Ba", "2a", 0.2791, 0.2741, 0.5697], ["Ba", "2a", 0.5516, 0.4163, 0.2027], ["As", "2a", 0.1051, 0.4885, 0.2394], ["As", "2a", 0.4305, 0.0777, 0.9055], ["As", "2a", 0.5727, 0.1083, 0.4622], ["As", "2a", 0.7189, 0.155, 0.2526], ["As", "2a", 0.8529, 0.3439, 1.0026], ["As", "2a", 0.898, 0.3467, 0.7138]], "relaxed_in": "r²SCAN+rVV10", "starting_structure": "a measured one from the Crystallography Open Database"}, "ground_state": {"method": "r²SCAN+rVV10", "program": "our DFT code", "energy_above_hull_meV_per_atom": 0, "magnetic_order": "none"}, "notes_on_the_results": {"notes": ["The remaining notes are on the crystal's structure and ground state.", "At its size, the gap in r²SCAN+rVV10 is typically 20 to 40% too narrow, by our tests, and can be under half the real one."]}, "run_times": {"this_property": ["Our DFT code, r²SCAN+rVV10 single point with Bader charges (18 atoms, 80 k-points): 32 s on 16 vCPUs (AMD EPYC)."]}}